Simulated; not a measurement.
{"formula": "NpNiSi3", "space_group": "I4mm", "property": "Mössbauer parameters", "of": {"nucleus": "237Np"}, "method": {"name": "r²SCAN", "program": "dft", "known_error": "In our tests its isomer shifts missed 6 measured ones by 6 mm/s on average, of a range of 92."}, "notes": ["The parameters are for atoms at rest. They are calculated with harder PAW data than usual. Velocities are for the γ ray of 59.54 keV. The coupling is eQVzz, for the ground level's tabulated quadrupole moment Q of +3886 mb (Stone, IAEA, INDC(NDS)-0833, 2021).", "The isomer shift is against NpAl₂, from the density at the nucleus by a straight line that is fitted to the measured shifts of 6 sites. So few sites, of which only one is in a metal, make the known error itself unsure. The one of Np(VI) was missed by 16 mm/s when it was left out of the fit. We haven't compared this nucleus's calculated couplings with measured ones.", "Spin–orbit coupling is left out, which can move the gradients at and beside Np. In our tests it moved some heavy elements' by next to nothing, and Bi's in Bi₂Se₃ by over half.", "The gradients are those of the magnetic state, whose order, uneven filling of the orbitals or slight distortion can give a site a gradient or an asymmetry that the structure's symmetry forbids.", "The remaining notes are on the crystal's structure and ground state.", "A partly filled 5f shell has several states in r²SCAN, and a calculation can end in one that is up to 0.1 eV per atom above the lowest, with another gap and another ranking of the magnetic orders. In our tests, r²SCAN's volumes for metals with moments on uranium, plutonium or americium ran from 6% too small to 15% too large.", "The ground state's moments on neptunium are the spins alone, without the orbital moments that spin–orbit coupling brings. The real moments on neptunium, and their order, may be quite different, and in many such metals they vanish.", "DFT can miss strong correlation in the 5f bands of neptunium, so the real states at the Fermi level may be quite different.", "r²SCAN can give a metal moments that are too large, or that the real one lacks, and can choose the wrong order."], "caution": "The crystal's structure or ground state is in some doubt; see the notes after the results.", "structure": {"cell": {"a": 4.115, "c": 9.321}, "sites": [["Np", "2a", 0, 0, 0], ["Ni", "2a", 0, 0, 0.3464], ["Si", "2a", 0, 0, 0.5875], ["Si", "4b", 0, 0.5, 0.2422]], "relaxed_in": "r²SCAN", "starting_structure": "a calculated one from the Open Quantum Materials Database"}, "values": {"sites": {"Np": {"isomer_shift_mm_per_s": 18, "quadrupole_coupling_mm_per_s": null}}}, "ground_state": {"method": "r²SCAN", "program": "dft", "energy_above_hull_meV_per_atom": 5, "magnetic_order": "ferromagnetic", "kind_of_order_is_decided_in_this_method": false}, "notes_on_the_results": {"notes": ["At Np the calculation gives a quadrupole coupling eQVzz of +9.92 mm/s, from Vzz = +5.07 towards a neighbouring Ni and η = 0.09, with Vzz in 10²¹ V/m².", "No quadrupole coupling is given as a value, since the f shell may be partly filled, and this calculation can't be relied on for which of its orbitals are filled.", "No hyperfine field is given, since at Np it usually comes mostly from the 5f electrons' orbital moment, which needs spin–orbit coupling.", "The remaining notes are on the crystal's structure and ground state.", "The magnetic order is undecided, since an order that lay near or below parallel spins in rougher runs has no final run on this structure.", "A distortion to a lower symmetry strains the crystal by up to 0.3% and shifts atoms by up to 0.03 Å, which is averaged out in the structure that is given."]}, "run_times": {"this_property": ["r²SCAN single point with electric field gradients, 2 runs (10 atoms, spin-polarised, 800 eV cutoff): 8.0 min (1,344 k-points) and 15 min (2,800 k-points) on 16 vCPUs (Intel Xeon)."]}}